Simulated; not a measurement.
{"formula": "Cs2U3WO12", "space_group": "C2/m", "property": "magnetic ground state among collinear orders", "method": {"name": "r²SCAN+U (U = 1 eV on uranium and 3 eV on W)", "program": "dft", "known_error": "On oxides and halides of Ce and uranium we have tested it on only two measured magnets, which are too few to give its error."}, "notes": ["The moments are spins alone, and a site's is that within a sphere whose radius is about 0.4 of its atom's shortest bond.", "A label such as U2 counts that element's sites, in the structure's order.", "The values with spin–orbit coupling rest on a further run, with no atom moved and the spins started along c. All the others leave it out. A small change in an actinide's spin doesn't show that the coupling matters little.", "The moments on uranium are the spins alone, without the orbital moment, which opposes the spin and is usually as large or larger. The real moments on uranium, and their order, may be quite different, or they may vanish.", "In our tests on UO₂, CeO₂ and CeF₃, the gap in r²SCAN+U was about 1 to 3 eV too narrow (against the measured gaps in Chen and Kaltsoyannis, J. Phys. Chem. C 126, 11426, 2022; Lukens et al., Chemical Science, 2023; and Itoh et al., Journal of Luminescence, 2009).", "With spin–orbit coupling a gap in r²SCAN+U is usually too narrow, so it needn't be nearer the real one than the gap without.", "With a U, an order of the d orbitals can distort a crystal far more than it really does."], "caution": "Some of these results are doubtful; see the notes after them.", "values": {"magnetic_order": "antiferromagnetic", "kind_of_order_is_decided_in_this_method": true, "net_moment_μB_per_formula_unit": 0.0, "site_moments_μB": {"U2": [0.9, -0.9]}, "with_spin_orbit": {"sizes_of_spin_moments_μB": {"U": {"from": 0.0, "to": 0.83}}}, "without_it_on_the_same_k_points": {"sizes_of_spin_moments_μB": {"U": {"from": 0.0, "to": 0.9}}}, "list_of_orders": [{"order": "the ground state's order (spins opposed in all of the U2–U2 pairs at 3.92 Å, none at 6.61 Å and all at 6.85 Å)", "energy_meV_per_magnetic_atom": -4.3}, {"order": "spins opposed in all of the U2–U2 pairs at 3.92 Å, none at 6.61 Å and none at 6.85 Å", "energy_meV_per_magnetic_atom": -4.2}, {"order": "spins opposed in all of the U2–U2 pairs at 3.92 Å, all at 6.61 Å and all at 6.85 Å", "energy_meV_per_magnetic_atom": -3.9}, {"order": "spins opposed in all of the U2–U2 pairs at 3.92 Å, all at 6.61 Å and none at 6.85 Å", "energy_meV_per_magnetic_atom": -3.9}, {"order": "parallel spins", "energy_meV_per_magnetic_atom": 0}]}, "structure": {"cell": {"a": 13.225, "b": 7.839, "c": 7.744, "beta": 123.69}, "sites": [["Cs", "4i", 0.374, 0, 0.1331], ["U", "2a", 0, 0, 0], ["U", "4f", 0.25, 0.25, 0.5], ["W", "2c", 0, 0, 0.5], ["O", "4i", 0.0547, 0, 0.7864], ["O", "4i", 0.3224, 0, 0.565], ["O", "8j", 0.1167, 0.1743, 0.5602], ["O", "8j", 0.1256, 0.1856, 0.1712]], "relaxed_in": "r²SCAN+U (U = 1 eV on uranium and 3 eV on W)", "starting_structure": "a calculated one from the Alexandria database"}, "ground_state": {"method": "r²SCAN+U", "program": "dft", "energy_above_hull_meV_per_atom": 4}, "notes_on_the_results": {"notes": ["By their coarse meshes of k-points, the list's energies can be several meV off.", "The crystal's relaxation began in space group R-3m with 18 atoms in the primitive cell, and didn't keep that symmetry.", "Spins are opposed in all of the U2–U2 pairs at 3.92 Å.", "This is the lowest state found from ten collinear starts. The list's distances and energies, per magnetic atom, are from rougher runs with fewer k-points, on the structure relaxed from parallel spins. With the full k-points, and relaxed only where that promised a gain, this state lies 4.3 meV per magnetic atom below parallel spins. Relaxing this order promised next to no gain, so its structure is the one to which the parallel start relaxed. The list leaves out further states, from −2.1 up. The atoms that count as magnetic here are 2/3 of the U.", "The electrons with a U may settle in several states, and this is the lowest that a search found in this cell. The orbitals with a U have less symmetry than the starting structure, and the atoms were free to follow. A run that starts from free atoms' orbitals, with high parallel spins, ends instead in a metal. That lies 7 meV per atom above the lowest state that a search of the orbitals finds, with both on a starting guess that a learned potential had relaxed and DFT hadn't.", "The ground state's band edges weren't searched for again with spin–orbit coupling, so its gap with that may be too wide."]}}